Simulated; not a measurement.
{"formula": "Hf2CoIr", "space_group": "P4/mmm", "property": "optical response and colour of a metal", "method": {"name": "r²SCAN", "program": "dft", "known_error": "In our tests on 21 metals, its reflectance near 633 nm missed the measured one by 4 percentage points in the median, but by 19 to 28 in copper, TiN and AuAl₂, and in an earlier test by 38 in VN."}, "notes": ["The spectrum is that of independent particles, without local fields or spin–orbit coupling. The free electrons' damping isn't calculated, but taken as 0.1 eV. The transitions between bands are smeared by 0.1 eV, and their lifetimes, which would smooth peaks and dips, are left out.", "A reflectance is a flat surface's at normal incidence, and the colour is that of its mirror reflection in daylight. They and ε are means over polarisations. The film is free-standing and has that mean ε, and the sunlight is AM1.5G. The sphere is far smaller than the wavelength, and a value for a range is a mean over photon energy. The dip is the lowest clear local minimum from 390 to 750 nm, and its place is only rough.", "These are the figures of the magnetic order that is given, and can change much with that order. The plasma energy and colour can be far off if the moments are false.", "The lowest plasmon is taken as the first energy at which ε₁ rises through zero with an ε₂ under 2, or under 5 if that zero is sharp. The strongest peak of energy loss can lie far higher. Over 8 eV ε₁ often grazes zero, so the plasmon can be many eV wide, and another zero could have counted. Its energy hasn't been tested against measurement.", "The remaining notes are on the crystal's structure and ground state.", "r²SCAN puts the magnetic metals Cr, Fe and Co too low in energy beside many of their compounds, so one that has been made can seem unstable, most of all where that element is among its competing phases.", "r²SCAN can give a metal moments that are too large, or that the real one lacks, and can choose the wrong order."], "caution": "The crystal's structure or ground state is in some doubt; see the notes after the results.", "structure": {"cell": {"a": 3.197, "c": 6.536}, "sites": [["Hf", "2g", 0, 0, 0.2417], ["Co", "1c", 0.5, 0.5, 0], ["Ir", "1d", 0.5, 0.5, 0.5]], "relaxed_in": "r²SCAN", "starting_structure": "a calculated one from the Alexandria database"}, "values": {"unscreened_plasma_energy_of_free_electrons_eV": 4.23, "least_unscreened_plasma_energy_over_polarisations_eV": 1.9, "polarisation_of_plasmon_and_onset": "across c", "lowest_plasmon_eV": 15.43, "interband_onset_eV": null, "reflectance_percent": {"450 nm": 42, "550 nm": 45, "633 nm": 45, "650 nm": 47}, "permittivity_at_633_nm": {"ε1": 3.0, "ε2": 15}, "dip_in_reflectance": {"wavelength_nm": 460, "reflectance_percent": 41}, "interband_ε2": {"0.5 eV": 44, "0.75 eV": 23, "1 eV": 18, "1.25 eV": 19, "1.5 eV": 24, "2 eV": 15, "3 eV": 16, "5 eV": 14}, "colour_CIELAB": {"L*": 73, "a*": -2, "b*": 3, "C*": 3}, "sunlight_absorbed_by_an_opaque_piece_percent": 47, "daylight_through_a_10_nm_film_percent": 29, "width_of_hyperbolic_range_eV": 0.0, "absorption_of_a_small_sphere_in_water_um2_per_um3": {"400 to 700 nm": 12, "700 to 1350 nm": 6.6}, "mean_interband_ε2_from_800_to_2500_nm": 23}, "ground_state": {"method": "r²SCAN", "program": "dft", "energy_above_hull_meV_per_atom": 29, "magnetic_order": "ferrimagnetic"}, "notes_on_the_results": {"notes": ["The free electrons' plasma energy is 4.23 eV (5.0 across c and 1.9 along c). The plasmon is given for light polarised across c, where the crystal conducts best. That polarisation's ε₁ first rises through zero at 1.54 eV, but with an ε₂ of 14 that is too damped to count as a plasmon. The lowest zero that is sharp, or has little loss, is the plasmon at 15.43 eV.", "Up to 8 eV, the mean ε₂ of the transitions between bands has local peaks of 24 at 1.5 eV and 16 at 3.1 eV. For light polarised across c, the ε₂ of the transitions between bands is already over 1 at 0.3 eV, the lowest energy that is looked at, so no onset is given. A clear window, in which it stays under 1 just above the plasmon, is looked for only where the plasmon lies under 5 eV.", "At 633 nm, by axis, ε is 4.6 + 12i across c and −0.27 + 21i along c. Depending on the polarisation, it reflects 41% across c and 55% along c, a contrast of 14 points.", "The absorption of a small sphere of it in water has no strong, clear peak between 0.5 and 5 eV, but rises to 34 μm² per μm³ by 5 eV. The sphere's plasmon needs ε₁ near −3.5 and a small ε₂.", "From 0.65 eV to 1.53 eV, ε₁ is negative for one polarisation and positive for another, and that is the widest of several such stretches. But to count as hyperbolic it has to be larger in size than ε₂ in both, and no such range is 0.05 eV wide. Within that stretch it comes nearest at 0.93 eV, where ε is −17 + 21i across c and 16 + 20i along c.", "The remaining notes are on the crystal's structure and ground state.", "The crystal lies 29 meV per atom above another structure of this formula, one from the Materials Project in space group Fm-3m.", "Against the structure on which the magnetic orders were first compared, the lowest one's relaxation strains the crystal by up to 1.9%."]}, "run_times": {"this_property": ["r²SCAN single point with independent-particle optics (8 atoms, 676 k-points, 338-point k-mesh for the optics, 169 bands, k·p interpolation between the k-points, spin-polarised): 6.8 min on 4 vCPUs (AMD EPYC)."]}}